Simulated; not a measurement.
{"formula": "Y3Ru4Al12", "space_group": "P6_3/mmc", "property": "magnetic ground state among collinear orders", "method": {"name": "r²SCAN", "program": "dft", "known_error": "On metals with no moment on V to Ni or in an f shell in our tests, it told rightly whether a magnet has a net moment or is an antiferromagnet in 4 of 7, gave moments to 7 of 18 that have no magnetic order, and made weak magnets' moments several times too large. Its competing phases and elements may have used one too. Put on one zero, their energies agreed within 0.13 meV per atom in nine of ten, but about one magnetic run in fifty ended in another state."}, "notes": ["The moments are spins alone, and a site's is that within a sphere whose radius is about 0.4 of its atom's shortest bond.", "A label such as Ru2 counts that element's sites, in the structure's order.", "The polarisation is averaged over about 0.1 eV."], "caution": "Some of these results are doubtful; see the notes after them.", "values": {"magnetic_order": "ferromagnetic", "kind_of_order_is_decided_in_this_method": true, "net_moment_μB_per_formula_unit": 0.74, "magnetisation_T": 0.027, "site_moments_μB": {"Y": 0.06, "Ru2": 0.05}, "spin_polarisation_at_fermi_level_percent": 4, "list_of_orders": [{"order": "parallel spins", "energy_meV_per_magnetic_atom": 0}, {"order": "no moments", "energy_meV_per_magnetic_atom": 4.5}]}, "structure": {"cell": {"a": 8.773, "c": 9.513}, "sites": [["Y", "6h", 0.1933, 0.3866, 0.25], ["Ru", "2a", 0, 0, 0], ["Ru", "6g", 0.5, 0, 0], ["Al", "2b", 0, 0, 0.25], ["Al", "4f", "1/3", "2/3", 0.0082], ["Al", "6h", 0.5611, 0.1222, 0.25], ["Al", "12k", 0.1624, 0.3248, 0.5766]], "relaxed_in": "r²SCAN", "starting_structure": "a calculated one from the Materials Cloud three-dimensional crystals database, as copied in the data set Massive Atomic Diversity"}, "ground_state": {"method": "r²SCAN", "program": "dft", "energy_above_hull_meV_per_atom": 0}, "notes_on_the_results": {"notes": ["By their coarse meshes of k-points, the list's energies can be several meV off.", "DFT often gives a metal weak moments that the real one lacks, so this one's may not be real.", "This is the lowest state found from eight collinear starts. The list's distances and energies, per magnetic atom, are from rougher runs with fewer k-points, on the structure relaxed from parallel spins. With the full k-points, and relaxed only where that promised a gain, the best other state lies 6.7 meV per magnetic atom higher. The atoms that count as magnetic here are all of the Y and 3/4 of the Ru."]}}